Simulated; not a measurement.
{"material": "amorphous In₇₈Ga₁₇Sn₅ oxide", "nominal_atomic_percent": {"Ga": 6.73, "In": 30.89, "O": 60.4, "Sn": 1.98}, "how_its_cells_were_made": "The learned potential PET-MAD-S 1.6 cooled 6 melts of about 101 atoms (starting temperature 2900 to 3700 K) at 64 to 250 K/ps, with its pressure corrected to DFT's, to 45% of their starting temperature, and then to 300 K in a few ps. VASP, in r²SCAN+rVV10 without spin, then relaxed each glass's atoms and volume at 0 K. Springs kept the hot anions from pairing. So fast a quench leaves more disorder than a real glass has, and the composition may really crystallise or unmix.", "cell": "Number 6 of 6. One cell's values scatter about the glass's.", "atoms_in_the_cell": {"Ga": 7, "In": 31, "O": 61, "Sn": 2}, "structure": {"method": "A learned potential's quench, last relaxed in r²SCAN+rVV10 by our DFT code.", "cubic_cell_side_angstrom": 10.959, "positions_angstrom": {"Ga": [[10.17, 3.38, 2.52], [8.31, 0.08, 6.82], [5.88, 8.04, 2.65], [2.61, 10.68, 10.63], [2.68, 9.69, 7.82], [9.17, 1.11, 4.34], [4.69, 5.22, 6.06]], "In": [[2.56, 1.12, 5.36], [4.9, 8.48, 10.44], [0.14, 0.54, 8.87], [8.5, 8.75, 9.12], [4.19, 4.79, 2.2], [1.93, 1.79, 1.61], [9.54, 2.78, 10.46], [7.48, 0.89, 1.83], [8.66, 9.04, 3.65], [5.77, 0.4, 9.13], [2.57, 7.22, 1.8], [10.57, 3.27, 6.26], [1.37, 4.69, 0.4], [10.33, 10.14, 1.06], [9.6, 5.34, 8.62], [5.86, 2.91, 4.49], [0.19, 6.44, 3.68], [6.82, 5.58, 10.15], [0.9, 7.78, 9.76], [4.84, 2.46, 0.22], [7.51, 3.07, 7.44], [3.1, 10.17, 2.49], [2.55, 2.53, 8.4], [2.18, 4.13, 4.54], [2.97, 8.44, 5.01], [7.57, 4.52, 2.41], [9.52, 6.71, 0.76], [5.98, 8.31, 7.24], [5.85, 10.64, 4.55], [1.82, 6.29, 7.05], [10.29, 8.56, 6.51]], "O": [[10.56, 2.59, 8.37], [6.82, 10.05, 6.25], [9.85, 8.3, 2.16], [9.64, 10.13, 7.88], [0.3, 2.95, 1.13], [1.78, 1.35, 10.06], [9.76, 0.69, 10.55], [2.05, 4.33, 9.41], [3.14, 3.39, 1.04], [1.42, 9.74, 9.32], [8.91, 4.73, 6.72], [9.68, 7.32, 4.91], [3.19, 6.42, 5.49], [4.1, 9.13, 6.73], [7.56, 5.97, 1.07], [9.37, 0.25, 2.6], [3.16, 8.94, 0.69], [7.2, 7.53, 3.93], [3.98, 10.11, 9.37], [9.37, 10.32, 5.2], [2.09, 0.47, 7.36], [10.93, 6.85, 8.04], [4.45, 1.99, 9.12], [4.26, 4.31, 4.4], [0.75, 6.78, 0.61], [4.58, 9.14, 3.65], [1.77, 2.89, 6.35], [8.92, 1.78, 6.16], [4.52, 6.74, 2.66], [5.36, 6.85, 9.14], [6.54, 9.35, 9.06], [7.31, 1.47, 3.92], [2.67, 7.17, 8.83], [8.02, 3.92, 9.3], [1.33, 10.71, 1.3], [6.05, 6.46, 6.29], [6.28, 8.33, 0.9], [10.03, 8.7, 10.49], [9.83, 5.21, 2.58], [7.42, 4.63, 4.42], [5.77, 3.37, 2.22], [7.4, 1.1, 8.12], [1.82, 5.21, 2.69], [5.22, 4.36, 10.28], [8.25, 7.76, 7.06], [6.92, 10.0, 2.86], [3.73, 0.65, 1.07], [1.44, 8.57, 6.62], [3.57, 4.83, 7.49], [10.27, 4.82, 10.53], [4.62, 1.25, 4.92], [8.6, 2.85, 1.55], [10.29, 2.62, 4.16], [3.33, 5.94, 0.36], [2.11, 2.25, 3.63], [8.47, 6.76, 9.69], [0.6, 5.17, 5.5], [5.84, 3.63, 6.46], [6.46, 1.12, 0.09], [1.58, 7.96, 3.44], [2.25, 10.35, 4.34]], "Sn": [[7.91, 6.29, 5.49], [3.76, 5.49, 9.4]]}}, "density": {"method": "The volume that VASP's r²SCAN+rVV10 gave after the learned potential's quench.", "known_error": "It was 4% from the measured density (root mean square) in 45 oxide glasses and dense films.", "g_per_cm3": 6.64}, "thermal_conductivity": {"method": "Calculated by the harmonic theory of Allen and Feldman, in r²SCAN+rVV10 without spin, by our plane-wave PAW DFT code. That relaxed the cell's atoms again at its volume, to 0.003 eV/Å, and found its force constants by perturbation theory, at 500 eV and Γ. They were interpolated to 4×4×4 wavevectors, with the long-ranged forces of the Born charges. A mode's diffusivity sums its couplings to the others by the heat flux, and we gave that sum's delta function a Gaussian's standard deviation of 1 meV, which is four spacings of the lower half of the modes. The modes have Bose–Einstein statistics, and the structure is frozen at every temperature. Anharmonicity, the long free paths of sound waves, any electrons' heat and a film's interfaces are left out.", "known_error": "It usually reads low, and it failed its check on films. For about 55 bulk oxide glasses at room temperature, it gave a median 0.8 of the measured value, and 0.65 to 1.1 for eight in ten. About a quarter of those were measured as diffusivities, which we multiplied by our own heat capacities. For 19 oxide and nitride films the median was 0.8 too, but that range was 0.5 to 1.6, and it predicted the changes between one laboratory's films no better than assuming none. In–Zn and In–Ga–Zn oxides read 0.45 to 0.75, and no oxide of Hf or Zr could be checked. Other temperatures are nearly unchecked, and the cold values can be much lower still, as Si₃N₄'s was at 100 K.", "at_300_k_w_per_m_k": 0.796, "along_x_y_and_z_at_300_k_w_per_m_k": [0.763, 0.819, 0.805], "by_temperature_w_per_m_k": {"100 K": 0.444, "150 K": 0.586, "200 K": 0.684, "250 K": 0.75, "300 K": 0.796, "400 K": 0.85, "500 K": 0.879, "600 K": 0.896}}, "dielectric_response": {"method": "Perturbation theory in r²SCAN+rVV10 by our DFT code, on a shifted 2×2×2 mesh, with the ions' part from the harmonic modes at Γ. One soft mode can dominate that part in a cell.", "known_error": "These weren't themselves checked against measurements. In 356 oxide cells both constants were a median 2% above those of a method in VASP, whose static constant erred by about 25% against measured oxides. That one was 1.6 to 1.8 times too high for five of nine films with much La or Zr, and only 0.4 to 0.6 of the four highest measured constants, those of Nb₂O₅, SrTa₂O₆, LaLuO₃ and a bismuth borate.", "electronic_dielectric_constant": 4.43, "static_dielectric_constant": 14.9, "mean_born_charges_e": {"Ga": 3.08, "In": 3.26, "O": -2.14, "Sn": 4.1}}, "notes_on_the_results": {"remarks": ["2 of the 6 melts showed Bragg peaks at first, and ended amorphous only when cooled again, faster."]}, "run_times": ["r²SCAN+rVV10 relaxation, perturbation theory with a field and Allen–Feldman sums in our DFT code (101 atoms): 613 s on 16 vCPUs (AMD EPYC)."]}